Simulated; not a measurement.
{"formula": "CrSi", "space_group": "P2_13", "property": "relaxed structure and ground state", "method": {"name": "RPBE", "program": "dft", "in_general": "The crystal is relaxed with density functional theory in a plane-wave PAW code, using RPBE, a GGA functional, with spin. DFT starts from a learned potential's guess (PET-MAD or PET-OMat) where that lies near the starting structure, and from the starting structure too where the guess goes far. A few collinear magnetic orders are tried wherever a moment survives, and the relaxation keeps the starting symmetry unless such an order lowers it. All this is at 0 K, for perfectly ordered crystals, without zero-point energy, spin–orbit coupling, a Hubbard U or long-range dispersion forces."}, "caution": "Some of these results are doubtful; see the notes after them.", "structure": {"cell": {"a": 4.627}, "sites": [["Cr", "4a", 0.1123, 0.1123, 0.1123], ["Si", "4a", 0.403, 0.403, 0.403]], "relaxed_in": "RPBE", "starting_structure": "a measured one from the Crystallography Open Database", "before_relaxation": {"space_group": "P2_13", "cell": {"a": 4.62}, "sites": [["Cr", "4a", 0.114, 0.114, 0.114], ["Si", "4a", 0.404, 0.404, 0.404]]}}, "values": {"volume_Å3_per_atom": 12.38, "density_g_per_cm3": 5.37, "formation_energy_eV_per_atom": -0.252, "band_gap_eV": 0.0, "magnetic_order": "ferromagnetic", "net_spin_moment_μB_per_formula_unit": 0.65, "largest_atomic_spin_moment_μB": 0.62}, "measured": ["Measured at an unlisted temperature: a = 4.620 Å (Arkiv foer Kemi, Mineralogi och Geologi, A 11, 1, 1934; COD 1010034). Cells that old were often given in kX units, and so may be 0.2% too short. The relaxed volume is 0.5% larger. In the measured cell, the relaxed fractional coordinates put every atom within 0.02 Å of its measured place."], "notes_on_the_results": {"notes": ["Relaxed CrSi: space group P2_13, 8 atoms in the primitive cell, 12.38 Å³ per atom, 5.37 g/cm³", "Neighbours: Cr has 7 Si (1 at 2.33, 3 at 2.44 and 3 at 2.57 Å) and 6 Cr at 2.84 Å. Si has 7 Cr (1 at 2.33, 3 at 2.44 and 3 at 2.57 Å). The shortest Si–Si distance is 2.86 Å.", "Formation energy: −0.252 eV per atom, from antiferromagnetic bcc Cr (space group Im-3m) and Si (space group Fd-3m).", "Magnetism: undecided, since the lowest states are too close to rank with confidence. One has opposed spins and no net moment, and the results here are for another, which is ferromagnetic, with a net moment of 0.65 μB per formula unit (μ₀M = 0.306 T). The moments within atomic spheres, whose radii are about 0.4 of each atom's shortest bond and so grow with it, are Cr 0.62 μB. DFT often gives a metal weak moments that the real one lacks, so these may not be real.", "This is the lowest state found from 15 collinear starts. On the structure relaxed from parallel spins, rougher runs with fewer k-points give the states these energies in meV per Cr, by the share of Cr–Cr pairs that are opposed: parallel, −3.8; 1/3 at 2.83 Å and 2/3 at 4.20 Å (0.4 μB on Cr), −2.1; none at 2.83 Å and all at 4.20 Å (0.5 μB on only half of the Cr), −1.3; no moments, 0. With each relaxed and with the full k-points, the best other state lies 2.3 meV per Cr higher.", "Band gap (RPBE): none, so it is a metal. The density of states at the Fermi level, averaged over about 0.1 eV, is 0.98 per eV per atom. Its spin polarisation is 20%, in favour of the majority spin."]}, "run_times": {"this_calculation": ["RPBE single point, 11 runs: from 4 s (8 atoms, 5×5×5 k-mesh, spin-polarised) to 16 s (8 atoms, 250 k-points, spin-polarised, light settings) on 4 vCPUs (AMD EPYC), summing to 93 s.", "RPBE single point, 7 runs (16 atoms, spin-polarised): from 8 s (216 k-points, light settings) to 23 s (512 k-points) on 16 vCPUs (AMD EPYC), summing to 86 s.", "RPBE relaxation, 4 runs (8 atoms, 432 k-points): from 6 s (5 steps) to 13 s (spin-polarised, 8 steps) on 4 vCPUs (AMD EPYC), summing to 39 s.", "RPBE relaxation (16 atoms, 180 k-points, spin-polarised, 6 steps): 36 s on 16 vCPUs (Intel Xeon).", "RPBE single point, 2 runs (8 atoms, 432 k-points, spin-polarised, light settings): 16 to 51 s each on 4 vCPUs (AMD EPYC).", "RPBE single point, 3 runs (spin-polarised, light settings): from 34 s (16 atoms, 216 k-points) to 1.9 min (8 atoms, 432 k-points) on 16 vCPUs, summing to 3.2 min.", "RPBE single point with band energies (8 atoms, 864 k-points, bands at 121 k-points, spin-polarised): 12 s on 4 vCPUs (AMD EPYC).", "Together these used 97 vCPU-minutes."]}}